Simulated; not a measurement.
{"formula": "SrCa3Sn4O12", "space_group": "Pm", "property": "spontaneous polarisation and its reversal", "method": {"name": "r²SCAN, by the Berry phase along a path from a relaxed non-polar structure, at 0 K", "program": "The DFT code, with our own scripts for that structure, the path, the branch and the barrier", "known_error": "In our tests on 22 ferroelectric phases, the polarisation at 0 K was typically 28% from the one measured at finite temperature and usually too high, by half or more in all five with barriers under 5 meV per atom. At worst it was 6.6 times the measured one in SrBi₂Ta₂O₉ and 3.5 times in Sn₂P₂S₆, or 1.9 and 2.3 times other published values, which we took up only after seeing those misses. No measurement tests the barrier or the field."}, "notes": ["The polarisation by this route is the change from the reference, a non-polar structure halfway to the reversed crystal, on the one branch that the Berry phase follows over 7 points of a path from there to the crystal, which are interpolated and not relaxed. It is the charge that this route carries, and one that moves other atoms, or turns whole molecules, can give another size or the opposite sign.", "The components add as vectors along the cell's oblique axes, and so aren't projections.", "The reference was relaxed with its symmetry held, and is given with its own axes, origin and order of sites.", "The reference is the top of the path. Another route could be easier.", "The ideal field comes from the path's steepest slope of the energy against the polarisation, with the whole crystal turning over at once. Real crystals switch at far lower fields, by moving the walls between domains, if they don't break down first.", "References were sought only in the crystal's primitive cell. An antipolar order that needs a larger cell wasn't tried, and could lie far lower, even below the crystal.", "Where a cation has a lone pair, as Pb, Bi and Sn can, r²SCAN can greatly overstate the polar distortion, as it did in PbTiO₃ and Sn₂P₂S₆.", "The values leave out spin–orbit coupling.", "The remaining notes are on the crystal's structure and ground state.", "The gap in r²SCAN is typically 20 to 30% too narrow, by our tests."], "caution": "Some of these results are doubtful; see the notes after them.", "structure": {"cell": {"a": 5.567, "b": 7.949, "c": 5.7, "beta": 90.04}, "sites": [["Sr", "1a", -0.0007, 0, 0.0026], ["Ca", "1a", 0.474, 0, 0.4919], ["Ca", "1b", 0.5001, 0.5, 0.5897], ["Ca", "1b", 0.9777, 0.5, 0.0977], ["Sn", "2c", 0.4888, 0.2528, 0.0423], ["Sn", "2c", 0.9898, 0.252, 0.5448], ["O", "1a", 0.5668, 0, 0.0809], ["O", "1a", 0.8897, 0, 0.561], ["O", "1b", 0.0889, 0.5, 0.5109], ["O", "1b", 0.3877, 0.5, 1.0008], ["O", "2c", 0.1962, 0.2086, 0.2527], ["O", "2c", 0.2927, 0.1997, 0.7427], ["O", "2c", 0.6938, 0.305, 0.3367], ["O", "2c", 0.7903, 0.3024, 0.8414]], "relaxed_in": "r²SCAN", "starting_structure": "a calculated one from the Materials Project"}, "values": {"spontaneous_polarisation_μC_per_cm2": null, "switching_barrier_upper_bound_meV_per_atom": 53.2, "polar_well_depth_upper_bound_meV_per_atom": 53.2, "ideal_switching_field_upper_bound_MV_per_cm": 481, "polarisation_by_this_route_μC_per_cm2": 2.2, "its_components_along_the_axes_μC_per_cm2": {"a": -0.8, "c": 2.0}, "quanta_between_branches_μC_per_cm2": {"a": 35.4, "c": 36.2}, "shifts_along_the_polarisation_Å": {"Sr": -0.23, "Ca1": -0.23, "Ca2": 0.23, "Ca3": 0.32, "Sn1": 0.01, "Sn2": 0.02, "O1": 0.04, "O2": 0.31, "O3": -0.37, "O4": 0.0, "O5": 0.1, "O6": 0.14, "O7": -0.17, "O8": -0.05}, "reference_band_gap_eV": 2.75, "reference_energy_above_the_crystal_meV_per_atom": 53.2, "reference_structure": {"space_group": "Cmmm", "cell": {"a": 7.883, "b": 7.914, "c": 8.165}, "sites": [["Sr", "2a", 0, 0, 0], ["Ca", "2b", 0.5, 0, 0], ["Ca", "2c", 0.5, 0, 0.5], ["Ca", "2d", 0, 0, 0.5], ["Sn", "8m", 0.25, 0.25, 0.2516], ["O", "4e", 0.25, 0.25, 0], ["O", "4f", 0.25, 0.25, 0.5], ["O", "8n", 0, 0.1839, 0.2588], ["O", "8o", 0.3185, 0, 0.2479]]}}, "ground_state": {"method": "r²SCAN", "program": "dft", "energy_above_hull_meV_per_atom": 8, "magnetic_order": "none"}, "notes_on_the_results": {"notes": ["The polarisation is given as this route's and not as the crystal's, since the route carries so little charge for its barrier that a field is unlikely to drive it.", "The shifts of the crystal's sites run from the reference to the crystal, and are measured from the mean of the O atoms. The largest shift in any direction is 0.61 Å, of O.", "The path has a gap at every point that was calculated.", "The search went on to far references, which take a large shear, or a shift of over 1.2 Å for some atom or 0.56 Å as a root mean square. Their paths' values are printed only for comparison, since a real crystal may well not switch by so long a route.", "A far one, in space group P-1, lies 235 meV per atom above the crystal. Its unrelaxed path's barrier is 344 meV per atom, and it carries 70.4 μC/cm².", "A far one, in space group P-1, lies 257 meV per atom above the crystal. Its unrelaxed path's barrier is 383 meV per atom, and it carries 74.4 μC/cm²."]}, "run_times": {"this_property": ["r²SCAN relaxation, 5 runs (20 atoms): from 7 s (36 k-points, 6 steps) to 36 s (36 k-points, 9 steps) on 16 vCPUs, summing to 87 s.", "r²SCAN single point (20 atoms, 150 k-points): 26 s on 4 vCPUs (Intel Xeon).", "r²SCAN single point, 2 runs (20 atoms): 35 s (144 k-points) and 39 s (140 k-points) on 16 vCPUs (Intel Xeon).", "r²SCAN single point with band energies, 3 runs (20 atoms): from 11 s (32 k-points, bands at 128 k-points) to 21 s (32 k-points, bands at 66 k-points) on 16 vCPUs, summing to 49 s.", "r²SCAN single point with band energies, 3 runs (20 atoms): from 17 s (36 k-points, bands at 7 k-points) to 33 s (32 k-points, bands at 15 k-points) on 4 vCPUs (Intel Xeon), summing to 72 s.", "r²SCAN single point with Berry-phase polarisation, 7 runs (20 atoms, 100 k-points): 21 to 67 s each on 4 vCPUs (Intel Xeon), summing to 4.8 min.", "r²SCAN single point with Berry-phase polarisation, 21 runs (20 atoms, 180 k-points): 9 to 66 s each on 16 vCPUs, summing to 11 min.", "The learned potential PET-OMat, screening of polarisation-switching paths (20 atoms, 2 paths): 15 s on 4 vCPUs (Intel Xeon).", "Together these used 4.2 vCPU-hours."]}}